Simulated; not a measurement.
{"reaction": "[MoO₂(C₂O₄)₂]²⁻ + C₂H₂O₄ ⇌ [MoO₂(C₂HO₄)₂(C₂O₄)]²⁻", "what": "Exchange of hydroxide, oxide or water for C₂H₂O₄, to give Mo(VI) with 3 × oxalate, at a net charge of −2", "ligand": {"name": "oxalate", "as_a_neutral_molecule": "C₂H₂O₄", "SMILES_without_its_movable_protons,_and_with_its_donors_numbered": "[O-:1]C(=[O:2])C([O-:3])=[O:4]"}, "about": "An equilibrium in water at 25 °C and infinite dilution, of the sort that decides what wet etches, cleans and polishes dissolve and keep in solution. A complex here has one central atom, and is given in its lowest form found, with whatever number of bound waters that has. Ions and ligands are crossed to fill series, so many of these species would really precipitate, polymerise or react further, or form too slowly to be seen, and none of that is considered.", "series": ["Exchange of hydroxide, oxide or water for C₂H₂O₄, to give M(VI) with 3 × oxalate, at a net charge of −2", "Exchange of hydroxide, oxide or water for L, with a charge of 0, to give Mo(VI) with 3 × L, at a net charge of −2", "Exchange of hydroxide, oxide or water for C₂H₂O₄, to give Mo(VI) with n × oxalate, at a net charge of −2", "Exchange of hydroxide, oxide or water for C₂H₂O₄, to give Mo(VI) with 3 × oxalate, at a net charge of q"], "method": {"solvent": "There are two models of the water, both inside a continuum. The fuller one gives each solute 12 explicit outer waters, beyond any that are bound to its centre. The other has no outer waters. The continuum has no hydrogen bonds, and hydrates small or highly charged ions too weakly, so without outer waters a reaction that neutralises charge is often too favourable by many powers of ten.", "structures": "The learned potential OrbMol-v2, with a cheap continuum and corrections from DFT, searched the number of bound waters, the donors, the protons' places, the shape and the conformation. The lowest forms were then relaxed in B3LYP-D4 by PySCF, in C-PCM water with SMD's radii, with def2-SVP on H to F, def2-TZVP on heavier atoms (less the main groups' f functions), and diffuse functions on N, chalcogens and halogens. They were ranked by their free energy in ωB97M-V, the main method, less 8 kJ/mol for each bound water, which is our estimate of its gain from outer waters. The lowest was given outer waters, as were any close second and any likely form with one or two more bound waters, which may last only among outer ones. The lowest of those was then taken, by that method and the potential's vibrations, or by DFT's own where those were in doubt. It's used in every method. The model with no outer waters uses the form from which that cluster was begun, which needn't be its own lowest. Except under its clusters, a species is described below as it is with no outer waters.", "outer_waters": "The learned potential searched about 250 arrangements of the outer waters on that form, and B3LYP-D4 relaxed the whole of the likeliest cluster in which the solute keeps its protons and ligands. Its vibrations are from one-sided differences of DFT's forces, less the potential's estimate of their anharmonic error. A solute X has the chemical potential of X(H₂O)₁₂, less that of (H₂O)₁₂ at a twelfth of the liquid's concentration. One minimum so stands for the liquid's many arrangements. Bound waters may come off as it relaxes, which leaves more than 12 outer ones, and those further ones are subtracted at water's own chemical potential. The solute's conformation isn't searched again among the waters, so it may keep an inner hydrogen bond that they would really open. A free ligand, or an ion with only water's ligands, usually has the mean of two or three independent searches. Any CCSD(T) value with outer waters is ωB97M-V's, plus what CCSD(T) changes in the reaction without them, in which each proton is for this counted as H₃O⁺ less H₂O. There is none if a species has another form among the waters.", "free_energies": "All methods share the terms for nuclear motion: a rigid rotor with B3LYP-D4's unscaled harmonic vibrations, from differences of its forces, with Grimme's free-rotor entropy for modes under about 100 cm⁻¹. Small imaginary wavenumbers, which waters' nearly free turns often give, count as real. The terms include the spin's multiplicity and the symmetry number, which for a complex and its clusters is that of its donors on the nearest ideal polyhedron, halved if it's chiral and its ligand isn't. A linear complex has the whole molecule's, if that is larger. Other forms, conformers and orbital degeneracy aren't counted. Solutes are at 1 mol/L, and water is the pure liquid.", "stand_ins": "So it searched again, with a closed-shell element standing in for the centre, for the forms and outer waters of [MoO₂(C₂O₄)₂]²⁻, and for the forms and outer waters of [MoO₂(C₂HO₄)₂(C₂O₄)]²⁻. DFT relaxed both results with the real element, and the second was taken if it was clearly lower or a new form.", "energies": "Final energies are single points by PySCF, in the def2-TZVPD basis with density fitting, in SMD's continuum of water at 25 °C, with SMD18's radii for Br and I and at least 2 Å for each metal. Elements past Kr have def2's scalar-relativistic core potentials, and there is no other relativity, no spin–orbit coupling and no counterpoise correction. The second continuum is C-PCM, with 1.2 times the van der Waals radii (1.32 Å for H, and at least 2.4 Å for metals) and no surface tensions. The values in a vacuum are on the same structures. There most ions with two or more negative charges don't bind their last electrons, which only the basis holds in.", "water": "With outer waters, a water molecule's chemical potential is the step from (H₂O)₁₂ to (H₂O)₁₃, by the means of about 16 searches of each. Without them, it's that of one molecule in the continuum, at 55.34 mol/L.", "properties": "Charges, spins and Wiberg's bond orders are of ωB97M-V's orbitals in SMD, in intrinsic atomic orbitals that are built on the free atoms' Hartree–Fock orbitals. The frontier levels are that calculation's too, where the lowest empty one is often a diffuse state, and the dipole is about the centre of mass.", "tests": "Of 464 species that were searched again with twice the starts, 13 came out over 14 kJ/mol lower with outer waters, which is 2.5 powers of ten in a constant, and 13 as much higher. The largest fall was 25 kJ/mol. Of 925 searches of outer waters on ions that had several, 1 ended over 25 kJ/mol above their middle one, or the lower of two. Such a stray is left out, but wouldn't be noticed in a complex with a ligand, which nearly always has only one. In 189 reactions with no outer waters, ωB97M-V/def2-QZVPPD was 2.9 kJ/mol from the main method on average (4.2% of their free energies' mean size). In 189 reactions with no outer waters, ωB97M-V by Psi4 was 0.9 kJ/mol from the main method on average (1.3% of their free energies' mean size).", "runs": "The runs below include those on rival forms, whose warnings needn't apply to the forms that are used."}, "results": [{"model": "with 12 outer waters", "equation": "[MoO₂(C₂O₄)₂]²⁻ + C₂H₂O₄ ⇌ [MoO₂(C₂HO₄)₂(C₂O₄)]²⁻", "known_error": "We found too few measured constants of this sort to check it. As a rough guide, this is the check of our binding constants. Against 553 binding constants that were measured, or follow from measured constants, ωB97M-V's values with 12 outer waters were 2.5 powers of ten off on average (50% of their mean size), with a mean error of +1.8.", "scatter": "Independent searches of one solute's outer waters scatter by about 6 kJ/mol, which here is a standard deviation of about 1.5 in the value.", "log₁₀ K of exchange": {"ωB97M-V": -5.6, "PBE0-D3(BJ)": -5.1, "r²SCAN-D4": -6.0}, "agreement": "The 3 methods agree in sign, and span 0.9, or 16% of ωB97M-V's value. They share the structures and the model of the water, whose errors aren't in that spread."}, {"model": "with no outer waters", "equation": "[MoO₂(C₂O₄)₂]²⁻ + C₂H₂O₄ ⇌ [MoO₂(C₂HO₄)₂(C₂O₄)]²⁻", "known_error": "We found too few measured constants of this sort to check it. As a rough guide, this is the check of our binding constants. Against 553 binding constants that were measured, or follow from measured constants, ωB97M-V's values with no outer waters were 9.3 powers of ten off on average (185% of their mean size), with a mean error of +9.3.", "log₁₀ K of exchange": {"ωB97M-V": -4.3, "PBE0-D3(BJ)": -4.6, "r²SCAN-D4": -4.3, "LC-ωPBE-D3(BJ)": -4.7}, "agreement": "The 4 methods agree in sign, and span 0.4, or 9% of ωB97M-V's value. They share the structures and the model of the water, whose errors aren't in that spread.", "in_another_continuum": {"ωB97M-V in C-PCM": -3.5}}], "free_energy's_parts_kJ_per_mol": {"ωB97M-V energy in a vacuum": -108.8, "ωB97M-V SMD solvation": 87.4, "B3LYP-D4 nuclear motion, with spin and symmetry": 45.8, "total with no outer waters": 24.4, "ωB97M-V change to the model with outer waters": 7.6, "total with 12 outer waters": 32.0}, "species": [{"species": "[MoO₂(C₂O₄)₂]²⁻", "spin": "singlet", "coordination_number": 6, "shape": "distorted octahedral", "opposite_each_other": ["O and carboxyl O of C₂O₄", "O and carboxyl O of C₂O₄", "carboxyl O of C₂O₄ and carboxyl O of C₂O₄"], "bonds_to_the_centre": [{"donor": "carboxyl O of C₂O₄", "B3LYP-D4_lengths_Å": [2.024, 2.024, 2.205, 2.205], "ωB97M-V_bond_orders": [0.52, 0.52, 0.29, 0.29]}, {"donor": "O", "B3LYP-D4_lengths_Å": [1.703, 1.703], "ωB97M-V_bond_orders": [1.77, 1.76]}], "ωB97M-V_charges_e": {"Mo": 1.86, "C₂O₄, on average": -1.35, "O, on average": -0.58}, "ωB97M-V_levels_eV": {"highest filled": -10.124, "lowest empty": -0.357}, "ωB97M-V_dipole_D": 7.62, "ωB97M-V_SMD_solvation_energy_kJ_per_mol": -676.3, "B3LYP-D4_zero_point_energy_kJ_per_mol": 155.2, "symmetry_number": 1.0, "searched": {"relaxations by the learned potential": 924, "constitutions ranked by DFT": 74, "forms that DFT began to relax": 14}, "other_forms": [{"form": "[MoO₂(C₂HO₄)(C₂O₄)(OH)]²⁻", "spin": "singlet", "shape": "octahedral", "donors": {"carboxyl O of C₂O₄": 2, "carboxyl O of C₂HO₄": 1, "O": 2, "OH": 1}, "the_ligands'_movable_protons_are_on": {"carboxyl O": 1}, "free_energy_above_it_with_no_outer_waters_kJ_per_mol": {"ωB97M-V": 24.9, "PBE0-D3(BJ)": 23.7, "r²SCAN-D4": 20.0, "LC-ωPBE-D3(BJ)": 27.5}}], "its_clusters_with_outer_waters": [{"hydrogen_bonds_given_to_the_outer_waters": 0, "hydrogen_bonds_taken_from_them": 9, "ωB97M-V_charge_on_them_e": -0.38, "B3LYP-D4_bonds_to_the_centre_Å": {"carboxyl O of C₂O₄": [2.017, 2.021, 2.218, 2.224], "O": [1.697, 1.702]}, "ωB97M-V_chemical_potential_less_that_with_no_outer_waters_kJ_per_mol": 3.1}]}, {"species": "C₂H₂O₄", "spin": "singlet", "the_ligands'_movable_protons_are_on": {"carboxyl O": 2}, "most_positive_proton": {"on": "O", "ωB97M-V_charge_e": 0.444, "B3LYP-D4_bond_length_Å": 0.978}, "ωB97M-V_most_negative_donor's_charge_e": -0.55, "ωB97M-V_levels_eV": {"highest filled": -10.83, "lowest empty": 0.26}, "ωB97M-V_dipole_D": 4.28, "ωB97M-V_SMD_solvation_energy_kJ_per_mol": -45.9, "B3LYP-D4_zero_point_energy_kJ_per_mol": 126.8, "symmetry_number": 1, "searched": {"relaxations by the learned potential": 176, "constitutions ranked by DFT": 1, "forms that DFT began to relax": 4}, "its_clusters_with_outer_waters": [{"hydrogen_bonds_given_to_the_outer_waters": 2, "hydrogen_bonds_taken_from_them": 3, "ωB97M-V_charge_on_them_e": 0.19, "ωB97M-V_chemical_potential_less_that_with_no_outer_waters_kJ_per_mol": -1.9}, {"hydrogen_bonds_given_to_the_outer_waters": 2, "hydrogen_bonds_taken_from_them": 2, "ωB97M-V_charge_on_them_e": 0.16, "ωB97M-V_chemical_potential_less_that_with_no_outer_waters_kJ_per_mol": -6.9}, {"hydrogen_bonds_given_to_the_outer_waters": 2, "hydrogen_bonds_taken_from_them": 4, "ωB97M-V_charge_on_them_e": 0.23, "ωB97M-V_chemical_potential_less_that_with_no_outer_waters_kJ_per_mol": -8.8}]}, {"species": "[MoO₂(C₂HO₄)₂(C₂O₄)]²⁻", "spin": "singlet", "coordination_number": 6, "shape": "distorted octahedral", "opposite_each_other": ["O and carboxyl O of C₂HO₄", "O and carboxyl O of C₂O₄", "carboxyl O of C₂HO₄ and carboxyl O of C₂O₄"], "bonds_to_the_centre": [{"donor": "carboxyl O of C₂HO₄", "B3LYP-D4_lengths_Å": [1.997, 2.249], "ωB97M-V_bond_orders": [0.5, 0.24]}, {"donor": "carboxyl O of C₂O₄", "B3LYP-D4_lengths_Å": [2.04, 2.179], "ωB97M-V_bond_orders": [0.5, 0.31]}, {"donor": "O", "B3LYP-D4_lengths_Å": [1.694, 1.702], "ωB97M-V_bond_orders": [1.82, 1.78]}], "ωB97M-V_charges_e": {"Mo": 1.86, "C₂O₄": -1.35, "C₂HO₄, on average": -0.7, "O, on average": -0.55}, "the_ligands'_movable_protons_are_on": {"carboxyl O": 2}, "most_positive_proton": {"on": "O", "ωB97M-V_charge_e": 0.433, "B3LYP-D4_bond_length_Å": 0.982}, "ωB97M-V_levels_eV": {"highest filled": -10.15, "lowest empty": -0.596}, "ωB97M-V_dipole_D": 6.24, "ωB97M-V_SMD_solvation_energy_kJ_per_mol": -634.8, "B3LYP-D4_zero_point_energy_kJ_per_mol": 283.8, "symmetry_number": 0.5, "searched": {"relaxations by the learned potential": 792, "constitutions ranked by DFT": 64, "forms that DFT began to relax": 18}, "other_forms": [{"form": "[MoO(C₂O₄)₃]²⁻", "spin": "singlet", "shape": "pentagonal bipyramidal", "donors": {"carboxyl O of C₂O₄": 6, "O": 1}, "free_energy_above_it_with_no_outer_waters_kJ_per_mol": {"ωB97M-V": 16.2, "PBE0-D3(BJ)": 14.0, "r²SCAN-D4": -1.3, "LC-ωPBE-D3(BJ)": 20.8}}], "B3LYP-D4_atoms_Å": "Mo 0.000 0.000 0.000; O 0.046 -0.756 -2.043; C 1.063 -1.440 -2.421; O 1.262 -1.917 -3.533; C 2.098 -1.641 -1.273; O 1.739 -1.053 -0.163; O 3.122 -2.283 -1.418; O -4.515 2.308 -1.904; C -3.320 2.106 -1.832; O -2.460 2.641 -2.665; C -2.745 1.174 -0.725; O -1.446 1.186 -0.698; O -3.494 0.546 -0.005; O 0.132 2.433 -2.858; C 1.141 2.159 -2.183; O 1.226 1.533 -1.097; C 2.495 2.661 -2.770; O 2.365 3.331 -3.904; O 3.568 2.458 -2.250; O 0.481 0.802 1.422; O -1.020 -1.241 0.539; H -1.492 2.401 -2.519; H 1.409 3.363 -4.130", "its_clusters_with_outer_waters": [{"hydrogen_bonds_given_to_the_outer_waters": 0, "hydrogen_bonds_taken_from_them": 8, "ωB97M-V_charge_on_them_e": -0.36, "B3LYP-D4_bonds_to_the_centre_Å": {"carboxyl O of C₂HO₄": [1.986, 2.227], "carboxyl O of C₂O₄": [2.036, 2.192], "O": [1.697, 1.703]}, "ωB97M-V_chemical_potential_less_that_with_no_outer_waters_kJ_per_mol": 4.8}], "the_first_cluster's_B3LYP-D4_atoms_Å": "Mo 0.000 0.000 0.000; O 0.085 -1.358 -1.719; C 1.138 -2.066 -1.878; O 1.345 -2.907 -2.751; C 2.210 -1.783 -0.789; O 1.828 -0.892 0.076; O 3.286 -2.358 -0.770; O -4.801 0.994 -2.276; C -3.589 1.064 -2.179; O -2.844 1.629 -3.089; C -2.872 0.483 -0.928; O -1.592 0.725 -0.941; O -3.504 -0.100 -0.074; O -0.264 1.617 -3.388; C 0.812 1.497 -2.779; O 1.019 1.201 -1.574; C 2.087 1.746 -3.640; O 1.827 2.064 -4.893; O 3.220 1.650 -3.217; O 0.404 1.238 1.097; O -0.854 -1.130 0.934; H -1.846 1.559 -2.949; H 0.851 2.073 -5.010; O -3.833 -2.954 -2.076; H -3.268 -2.380 -2.650; H -4.623 -2.415 -1.849; O -6.078 -1.401 -1.436; H -6.786 -1.535 -2.085; H -5.714 -0.515 -1.643; O 4.272 1.177 -0.667; H 5.193 1.457 -0.769; H 3.865 1.317 -1.548; O -0.304 -5.192 -1.431; H 0.270 -4.614 -1.958; H -0.915 -4.572 -0.966; O -2.051 -1.502 -3.583; H -1.639 -2.235 -4.095; H -1.370 -1.314 -2.907; O 3.822 2.050 3.502; H 3.456 2.360 2.633; H 3.298 2.512 4.174; O -0.550 -3.570 -4.692; H -0.920 -4.423 -4.417; H 0.134 -3.367 -4.012; O 2.833 2.757 1.062; H 3.367 2.211 0.435; H 1.955 2.330 1.059; O -2.095 -3.533 -0.101; H -1.683 -2.703 0.204; H -2.758 -3.268 -0.795; O 4.936 -1.708 1.410; H 4.379 -1.954 0.638; H 5.336 -2.540 1.704; O 3.196 -0.688 3.379; H 3.416 0.268 3.438; H 3.802 -1.042 2.692; O -3.500 -4.622 2.006; H -4.280 -4.058 2.120; H -3.008 -4.214 1.252"}], "run_times": ["a search by a learned potential (OrbMol-v2, with a cheap continuum), with single points by B3LYP-D4 in C-PCM water in PySCF (24 atoms): 287 s on 16 vCPUs (Intel Xeon).", "relaxation of the likeliest forms by B3LYP-D4 in C-PCM water, in PySCF, 2 runs (18 atoms): 519 to 637 s each on 8 vCPUs (AMD EPYC).", "a search by a learned potential (OrbMol-v2, with a cheap continuum), with single points and forces by B3LYP-D4 in C-PCM water in PySCF, 2 runs (24 to 29 atoms): 1,001 to 1,568 s each on 16 vCPUs (AMD EPYC).", "a search by a learned potential (OrbMol-v2, with a cheap continuum and a closed-shell stand-in for the centre), with single points and forces by B3LYP-D4 in C-PCM water in PySCF, 2 runs (24 to 29 atoms): 1,177 to 1,852 s each on 16 vCPUs (AMD EPYC, Intel Xeon).", "a search by a learned potential (OrbMol-v2, with a cheap continuum), with single points by B3LYP-D4 in C-PCM water in PySCF, 2 runs (3 to 8 atoms): 18 to 63 s each on 8 vCPUs (AMD EPYC).", "relaxation of the likeliest forms by B3LYP-D4 in C-PCM water, in PySCF, 2 runs (3 to 8 atoms): 17 to 76 s each on 4 vCPUs (AMD EPYC).", "vibrations by B3LYP-D4 in C-PCM water, in PySCF, 2 runs (3 to 8 atoms): 5 to 92 s each on 4 vCPUs (AMD EPYC).", "def2-TZVPD single points in PySCF, in four functionals in SMD water, and in ωB97M-V also in C-PCM and a vacuum, 7 runs (3 to 15 atoms): 11 to 1,214 s each on 4 vCPUs (AMD EPYC, Intel Xeon).", "def2-TZVPD single points in PySCF, in four functionals in SMD water, and in ωB97M-V also in C-PCM and a vacuum, 5 runs (18 to 23 atoms): 858 to 2,558 s each on 8 vCPUs (AMD EPYC, Intel Xeon).", "vibrations by B3LYP-D4 in C-PCM water, in PySCF, 4 runs (15 to 23 atoms): 393 to 1,280 s each on 16 vCPUs (AMD EPYC).", "a search for forms with more bound waters by a learned potential (OrbMol-v2, with a cheap continuum), with single points by B3LYP-D4 in C-PCM water in PySCF, 2 runs (18 to 26 atoms): 51 to 135 s each on 8 vCPUs (AMD EPYC, Intel Xeon).", "a search of outer waters by a learned potential (OrbMol-v2, with a cheap continuum), 5 runs (44 to 59 atoms): 660 to 1,286 s each on 32 vCPUs (AMD EPYC, Intel Xeon).", "relaxation with outer waters by B3LYP-D4 in C-PCM water, in PySCF, 5 runs (44 to 51 atoms): 292 to 1,970 s each on 16 vCPUs (AMD EPYC, Intel Xeon).", "a search of outer waters by a learned potential (OrbMol-v2, with a cheap continuum), with a closed-shell stand-in for the centre, 2 runs (51 to 59 atoms): 1,440 to 1,777 s each on 32 vCPUs (AMD EPYC).", "vibrations with outer waters by B3LYP-D4 in C-PCM water, in PySCF, 10 runs (44 to 59 atoms): 1,257 to 5,952 s each on 32 vCPUs (AMD EPYC, Intel Xeon).", "def2-TZVPD single points in PySCF, in three functionals in SMD water (51 atoms): 1,465 s on 32 vCPUs (Intel Xeon).", "def2-TZVPD single points in PySCF, in three functionals in SMD water, 3 runs (44 atoms): 649 to 722 s each on 16 vCPUs (AMD EPYC, Intel Xeon).", "relaxation of the likeliest forms by B3LYP-D4 in C-PCM water, in PySCF, 2 runs (26 atoms): 1,062 to 1,357 s each on 16 vCPUs (AMD EPYC).", "def2-TZVPD single points in PySCF, in four functionals in SMD water, and in ωB97M-V also in C-PCM and a vacuum (26 atoms): 937 s on 16 vCPUs (AMD EPYC).", "relaxation with outer waters by B3LYP-D4 in C-PCM water, in PySCF, 2 runs (59 atoms): 2,179 to 3,520 s each on 32 vCPUs (AMD EPYC).", "def2-TZVPD single points in PySCF, in three functionals in SMD water (59 atoms): 1,657 s on 60 vCPUs (AMD EPYC)."]}